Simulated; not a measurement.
{"formula": "BaZrGe2O7", "space_group": "C2", "property": "infrared spectrum", "method": {"name": "r²SCAN, from the harmonic vibrations at Γ and the Born charges", "program": "dft", "known_error": "In our tests of r²SCAN on 200 measured infrared and Raman lines of 41 crystals, half of the frequencies were within 1.6% and nine in ten within 7%, soft ones worst, but no intensity was compared with a measurement."}, "notes": ["By symmetry, the optical modes are 14A + 16B, seen in both Raman and infrared spectra.", "Only a few kinds of bond are examined in naming a mode's motion, so it may also stretch others.", "The lines are at their harmonic, transverse frequencies. Stability away from Γ wasn't calculated. Intensities are areas, averaged over directions and for a mole of the formula as it's written. A relative one has the largest as 100. Brackets give the direction of the field that is absorbed. Only the main shares of the kinetic energy are given.", "The remaining notes are on the crystal's structure and ground state.", "The gap in r²SCAN is typically 20 to 30% too narrow, by our tests."], "caution": "Some of these results are doubtful; see the notes after them.", "structure": {"cell": {"a": 7.39, "b": 8.972, "c": 4.878, "beta": 98.95}, "sites": [["Ba", "2a", 0, 0, 0], ["Zr", "2a", 0, 0.587, 0], ["Ge", "4c", 0.2139, 0.2656, 0.433], ["O", "2b", 0, 0.1872, 0.5], ["O", "4c", 0.1349, 0.7664, 0.2594], ["O", "4c", 0.1669, 0.4296, 0.2391], ["O", "4c", 0.2057, 0.628, 0.7733]], "relaxed_in": "r²SCAN", "starting_structure": "a calculated one from the Alexandria database"}, "values": {"infrared_active_lines": 30, "strongest_line_cm-1": 701, "its_intensity_km_per_mol": 1862, "total_intensity_km_per_mol": 9791, "highest_polar_longitudinal_frequency_cm-1": 872, "lines": [{"frequency_cm-1": 47, "symmetry": "B (⊥ b)", "relative_intensity": 3, "raman_active": true, "kinetic_energy": "Ba 53%, O 27%"}, {"frequency_cm-1": 111, "symmetry": "A (∥ b)", "relative_intensity": 1, "raman_active": true, "kinetic_energy": "Ba 40%, O 34%, Ge 16%"}, {"frequency_cm-1": 120, "symmetry": "B (⊥ b)", "relative_intensity": 0, "raman_active": true, "kinetic_energy": "Ba 41%, Ge 27%, O 26%"}, {"frequency_cm-1": 150, "symmetry": "B (⊥ b)", "relative_intensity": 1, "raman_active": true, "kinetic_energy": "O 61%, Ba 23%", "motion": "bends Ge₂O₇ groups"}, {"frequency_cm-1": 158, "symmetry": "A (∥ b)", "relative_intensity": 0, "raman_active": true, "kinetic_energy": "O 65%, Ge 32%", "motion": "bends Ge₂O₇ groups"}, {"frequency_cm-1": 161, "symmetry": "B (⊥ b)", "relative_intensity": 4, "raman_active": true, "kinetic_energy": "O 55%, Ge 31%"}, {"frequency_cm-1": 194, "symmetry": "A (∥ b)", "relative_intensity": 0, "raman_active": true, "kinetic_energy": "O 67%, Ba 18%"}, {"frequency_cm-1": 208, "symmetry": "B (⊥ b)", "relative_intensity": 24, "raman_active": true, "kinetic_energy": "Zr 39%, O 37%, Ge 20%"}, {"frequency_cm-1": 209, "symmetry": "A (∥ b)", "relative_intensity": 14, "raman_active": true, "kinetic_energy": "O 38%, Ge 36%, Zr 19%"}, {"frequency_cm-1": 245, "symmetry": "B (⊥ b)", "relative_intensity": 28, "raman_active": true, "kinetic_energy": "O 55%, Zr 34%"}, {"frequency_cm-1": 267, "symmetry": "A (∥ b)", "relative_intensity": 19, "raman_active": true, "kinetic_energy": "O 43%, Zr 35%, Ge 22%", "motion": "stretches Zr–O"}, {"frequency_cm-1": 271, "symmetry": "B (⊥ b)", "relative_intensity": 40, "raman_active": true, "kinetic_energy": "O 76%, Ge 19%", "motion": "bends Ge₂O₇ groups"}, {"frequency_cm-1": 299, "symmetry": "A (∥ b)", "relative_intensity": 0, "raman_active": true, "kinetic_energy": "O 76%, Ge 20%", "motion": "bends Ge₂O₇ groups"}, {"frequency_cm-1": 310, "symmetry": "B (⊥ b)", "relative_intensity": 0, "raman_active": true, "kinetic_energy": "O 41%, Zr 31%, Ge 22%"}, {"frequency_cm-1": 324, "symmetry": "B (⊥ b)", "relative_intensity": 17, "raman_active": true, "kinetic_energy": "O 83%", "motion": "bends Ge₂O₇ groups"}, {"frequency_cm-1": 335, "symmetry": "A (∥ b)", "relative_intensity": 8, "raman_active": true, "kinetic_energy": "O 67%, Ge 32%", "motion": "bends Ge₂O₇ groups"}, {"frequency_cm-1": 337, "symmetry": "B (⊥ b)", "relative_intensity": 4, "raman_active": true, "kinetic_energy": "O 76%, Ge 18%", "motion": "bends Ge₂O₇ groups"}, {"frequency_cm-1": 369, "symmetry": "A (∥ b)", "relative_intensity": 11, "raman_active": true, "kinetic_energy": "O 74%, Ge 22%", "motion": "bends Ge₂O₇ groups"}, {"frequency_cm-1": 382, "symmetry": "B (⊥ b)", "relative_intensity": 7, "raman_active": true, "kinetic_energy": "O 84%", "motion": "bends Ge₂O₇ groups"}, {"frequency_cm-1": 383, "symmetry": "A (∥ b)", "relative_intensity": 4, "raman_active": true, "kinetic_energy": "O 77%, Ge 20%", "motion": "bends Ge₂O₇ groups"}, {"frequency_cm-1": 447, "symmetry": "A (∥ b)", "relative_intensity": 26, "raman_active": true, "kinetic_energy": "O 77%, Ge 23%"}, {"frequency_cm-1": 451, "symmetry": "B (⊥ b)", "relative_intensity": 34, "raman_active": true, "kinetic_energy": "O 73%, Ge 16%", "motion": "bends Ge₂O₇ groups"}, {"frequency_cm-1": 498, "symmetry": "A (∥ b)", "relative_intensity": 2, "raman_active": true, "kinetic_energy": "O 89%", "motion": "bends Ge₂O₇ groups"}, {"frequency_cm-1": 701, "symmetry": "B (⊥ b)", "relative_intensity": 100, "raman_active": true, "kinetic_energy": "O 88%", "motion": "stretches Ge–O antisymmetrically"}, {"frequency_cm-1": 714, "symmetry": "A (∥ b)", "relative_intensity": 78, "raman_active": true, "kinetic_energy": "O 89%", "motion": "stretches Ge–O antisymmetrically"}, {"frequency_cm-1": 717, "symmetry": "B (⊥ b)", "relative_intensity": 13, "raman_active": true, "kinetic_energy": "O 88%", "motion": "stretches Ge–O antisymmetrically"}, {"frequency_cm-1": 747, "symmetry": "B (⊥ b)", "relative_intensity": 84, "raman_active": true, "kinetic_energy": "O 84%, Ge 16%", "motion": "stretches Ge–O antisymmetrically"}, {"frequency_cm-1": 764, "symmetry": "A (∥ b)", "relative_intensity": 3, "raman_active": true, "kinetic_energy": "O 84%, Ge 16%", "motion": "stretches Ge–O antisymmetrically"}, {"frequency_cm-1": 839, "symmetry": "B (⊥ b)", "relative_intensity": 0, "raman_active": true, "kinetic_energy": "O 99%", "motion": "stretches Ge–O"}, {"frequency_cm-1": 864, "symmetry": "A (∥ b)", "relative_intensity": 0, "raman_active": true, "kinetic_energy": "O 97%", "motion": "stretches Ge–O symmetrically"}]}, "ground_state": {"method": "r²SCAN", "program": "dft", "energy_above_hull_meV_per_atom": 49, "magnetic_order": "none"}, "notes_on_the_results": {"notes": ["The second strongest line, at 747 cm⁻¹, is 84% as strong as the strongest, so a small error could make them change places.", "The Born charges, as means over directions and each element's atoms, are 2.70 for Ba, 5.46 for Zr, 3.66 for Ge and −2.21 for O. A line's dipole needn't follow from the mean Born charges, since their principal values run from −3.92 to −1.24 for O."]}, "run_times": {"this_property": ["r²SCAN DFPT Γ-point phonons, permittivity and Born charges with their ground state (11 atoms, 64 k-points, further k-points of its own for the field's response): 62 s on 16 vCPUs (Intel Xeon)."]}}